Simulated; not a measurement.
{"formula": "ZnAs2", "space_group": "P2_1/c", "property": "relaxed structure and ground state", "method": {"name": "LAK", "program": "VASP 6.6.1", "in_general": "The crystal is relaxed with density functional theory in VASP, a plane-wave PAW code, using LAK, a meta-GGA functional, with spin. DFT starts from a learned potential's guess (PET-MAD or PET-OMat) where that lies near the starting structure, and from the starting structure too where the guess goes far. A few collinear magnetic orders are tried wherever a moment survives, and the relaxation keeps the starting symmetry unless such an order lowers it. All this is at 0 K, for perfectly ordered crystals, without zero-point energy, spin–orbit coupling, a Hubbard U or long-range dispersion forces. VASP gives the energies, forces and stresses, and our own optimiser moves the atoms and the cell, with the stress corrected for the finite cutoff."}, "values": {"volume_Å3_per_atom": 24.55, "density_g_per_cm3": 4.85, "formation_energy_eV_per_atom": -0.261, "band_gap_eV": 0.67, "least_direct_gap_eV": 0.67, "magnetic_order": "none"}, "structure": {"cell": {"a": 9.429, "b": 7.839, "c": 8.164, "beta": 102.44}, "sites": [["Zn", "4e", 0.082, 0.2495, 0.3933], ["Zn", "4e", 0.3892, 0.5998, 0.2228], ["As", "4e", 0.0681, 0.7446, 0.8937], ["As", "4e", 0.2377, 0.5144, 0.4345], ["As", "4e", 0.2429, 0.5099, 0.9346], ["As", "4e", 0.3836, 0.5755, 0.7191]], "relaxed_in": "LAK", "starting_structure": "a measured one from the Crystallography Open Database", "before_relaxation": {"space_group": "P2_1/c", "cell": {"a": 9.287, "b": 7.691, "c": 8.01, "beta": 102.28}, "sites": [["Zn", "4e", 0.0809, 0.2479, 0.3957], ["Zn", "4e", 0.3925, 0.5963, 0.2207], ["As", "4e", 0.0691, 0.7468, 0.8919], ["As", "4e", 0.2401, 0.513, 0.4345], ["As", "4e", 0.2414, 0.5082, 0.9368], ["As", "4e", 0.3803, 0.5776, 0.7226]]}}, "measured": ["Measured at an unlisted temperature: a = 9.287 Å, b = 7.691 Å, c = 8.010 Å and β = 102.28° (Fleet, Acta Crystallographica B 30, 122, 1974; COD 2106677). The relaxed volume is 5.4% larger. In the measured cell, the relaxed fractional coordinates put every atom within 0.05 Å of its measured place."], "notes_on_the_results": {"notes": ["Relaxed ZnAs₂: space group P2_1/c, 24 atoms in the primitive cell, 24.55 Å³ per atom, 4.85 g/cm³", "Neighbours: Zn1 has 4 As (1 at 2.46, 1 at 2.47 and 2 at 2.52 Å) [ZnAs₄ tetrahedron]. Zn2 has 4 As (1 at 2.50, 1 at 2.55 and 2 at 2.56 Å) [ZnAs₄ tetrahedron, angles 105 to 124°]. As1 has 2 As at 2.44 and 2.45 Å and 2 Zn at 2.46 and 2.47 Å. As2 has 2 As at 2.45 and 2.48 Å and 2 Zn at 2.52 and 2.56 Å. As3 has 2 As at 2.44 and 2.48 Å and 2 Zn at 2.52 and 2.56 Å. As4 has 2 As at 2.48 Å and 2 Zn at 2.50 and 2.55 Å.", "Formation energy: −0.261 eV per atom, from hcp Zn (space group P6_3/mmc) and grey As (space group R-3m).", "Magnetism: no moments survive from a start with parallel spins.", "Band gap (LAK): 0.67 eV, direct, at Γ."]}, "run_times": {"this_calculation": ["The learned potential PET-MAD, first guess at the structure, which DFT may not use (24 atoms): 23 s on 4 vCPUs (AMD EPYC).", "VASP, LAK single point, 3 runs (24 atoms): from 7.9 min (36 k-points) to 10 min (48 k-points) on 16 vCPUs, summing to 26 min.", "The learned potential PET-OMat, finite-difference Hessian to precondition DFT's relaxation (24 atoms): 9 s on 4 vCPUs (AMD EPYC).", "VASP, LAK relaxation (24 atoms, 3×3×3 k-mesh, 13 steps): 46 min on 16 vCPUs (AMD EPYC).", "VASP, LAK single point with band energies (24 atoms, 36 k-points, bands at 104 k-points): 48 min on 16 vCPUs (Intel Xeon).", "Together these used 32 vCPU-hours."]}}